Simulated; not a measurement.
{"formula": "SrBiSbO6", "space_group": "P-31c", "property": "band gap", "method": {"name": "HSE06, without phonons or spin–orbit coupling, but for the values that name the coupling", "program": "dft", "known_error": "In our tests on 31 oxides and halides of Zn, Cd, Ga, In, Ge, Sn or Sb, HSE06's gap was nearly always narrower than the measured one, by 0.55 eV on average."}, "notes": ["HSE06's band edges were sought on its k-mesh, at points where the ground state's bands lie at or near their edges, and where its own levels pointed to a narrower gap. So a place that symmetry doesn't fix is usually taken from those bands, and is only rough.", "The change that spin–orbit coupling makes to the gap is from HSE06 made self-consistent with it.", "Coordinates of k are in the reciprocal axes of the conventional cell."], "structure": {"cell": {"a": 5.435, "c": 10.744}, "sites": [["Sr", "2b", 0, 0, 0], ["Bi", "2c", "1/3", "2/3", 0.25], ["Sb", "2d", "2/3", "1/3", 0.25], ["O", "12i", 0.0151, 0.3814, 0.6445]], "relaxed_in": "r²SCAN", "starting_structure": "a calculated one from the Alexandria database"}, "values": {"band_gap_eV": 3.32, "gap_type": "indirect", "valence_top_at": "near k = (0.34, 0.32, 0.48)", "conduction_bottom_at": "Γ", "least_direct_gap_eV": 3.42, "least_direct_gap_at": "Γ", "band_gap_with_spin_orbit_eV": 3.35, "least_direct_gap_with_spin_orbit_eV": 3.44}, "ground_state": {"method": "r²SCAN", "program": "dft", "energy_above_hull_meV_per_atom": 14, "band_gap_eV": 2.3, "band_gap_with_spin_orbit_eV": 2.33, "magnetic_order": "none"}, "run_times": {"this_property": ["HSE06 single point with band energies, 2 runs (18 atoms): 19 s (18 k-points, bands at 1 k-point) and 36 s (48 k-points, bands at 3 k-points) on 16 vCPUs (AMD EPYC).", "HSE06+SOC single point with band energies (18 atoms, 18 k-points, bands at 1 k-point): 2.3 min on 16 vCPUs (AMD EPYC).", "Together these used 51 vCPU-minutes."]}}